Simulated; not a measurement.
{"subject": "A step of wet etching: the Si–O bond of Si(OH)₂(O⁻)–OSiH₃, attacked in water by HF with H₃O⁺, with 3 further water molecules", "context": "The cluster is a free molecule that stands for one site of SiO₂ in an alkali, with no lattice to hold it. The etchant is met in acidified HF. Clusters and etchants are crossed systematically, so this needn't be a workable etch, and one step's rate isn't a film's etch rate.", "cluster_smiles": "[O-][Si:1](O)(O)[O:2][SiH3]", "etchant_smiles": "[FH:3].[OH3+]", "numbered_atoms": "1 is the centre, 2 leaves it, and 3 or an atom like it attacks. Protons on N, O, S and halogens are free to move, so the names are of the starting forms.", "total_charge": 0, "method": {"search": "A learned potential (OrbMol-v2), with a correction for the solvent that we fitted to DFT, searched at random for the complexes, intermediates and saddles, with protons passing directly or by way of the other molecules. It kept only paths on which the named etchant breaks the named bond, though a water may bind the centre too, and which leave the cluster's other bonds whole. So an attack by another of the molecules, on another bond or on a capping group may be faster. Most of that search ran on a quicker network that we taught to copy the potential, which then refined the lowest. All structures are closed shells, so no path by way of radicals, or of the solid's own electrons and holes, was searched.", "structures_and_vibrations": "B3LYP-D4 in PySCF, in a C-PCM continuum of water with SMD's radii (but at least 2 Å for metals), then converged the lowest candidates, followed each saddle downhill to both its ends by relaxations in short steps, and gave the vibrations, by differences of its forces. Its basis is def2-SVP on H to F, and def2-TZVP on heavier atoms without the main groups' f functions, with diffuse functions on N, chalcogens and halogens. Every structure, vibration and energy here is from DFT or beyond. ", "energies": "Final energies are single points by PySCF, in the def2-TZVPD basis with density fitting, in SMD's continuum of water at 25 °C, with SMD18's radii for Br and I and at least 2 Å for each metal. Elements past Kr have def2's scalar-relativistic core potentials, and there is no other relativity, no spin–orbit coupling and no counterpoise correction. The second continuum is C-PCM, with 1.2 times the van der Waals radii (1.32 Å for H, and at least 2.4 Å for metals) and no surface tensions. The values in a vacuum are on the same structures. There most ions with two or more negative charges don't bind their last electrons, which only the basis holds in. CCSD(T) is a composite estimate of its basis limit in a vacuum, with ωB97M-V's solvation energy added: Hartree–Fock in quadruple zeta, MP2's correlation extrapolated from triple and quadruple zeta (both by PySCF), and Psi4's DLPNO-CCSD(T) less its local MP2 in triple zeta, with its normal cut-offs, but for a tight one on pairs and looser ones on triples. The bases are jun-cc-pV(n+d)Z for H, B to F and Al to Cl, cc-pwCVnZ for the d block, and aug-cc-pwCVnZ less its highest diffuse shell for the heavier p block, with core potentials from Cu on. The d block's outer cores and the heavier p block's d shells are correlated, and other cores are frozen. On 14 small reactions of ours, the local approximation was 0.014 eV (0.6% of their mean size) from canonical CCSD(T) on average, and at most 0.04 eV (3%), and bound every complex a little too weakly.", "charges_and_bond_orders": "Charges, Wiberg's bond orders (both in intrinsic atomic orbitals) and frontier levels are ωB97M-V's in SMD. Atoms are numbered by their lines in that point's own structure, and angles are in degrees.", "free_energies": "A free energy adds to each method's energy the zero-point and thermal terms of a rigid rotor and harmonic oscillator, with Grimme's free-rotor entropy for soft modes, at 1 mol/L. Each state is the lowest arrangement that was found for it, with no symmetry number or entropy of conformers, so values are for one bond. Changes of conformer and of hydrogen bonds, the moves of protons away from an intermediate's centre or within the reactants' and products' complexes, and a metal's uptake of water are all taken to be fast.", "barriers_and_rates": "The barrier is the largest rise in free energy along the path, from the separate reactants, their complex, or any intermediate that is reached before that rise's top. B3LYP-D4, with estimated thermal terms, judges which minima off the path are so reached. But where such a minimum seemed deep enough to raise the barrier, and its way in lay within about 30 kJ/mol of that top, ωB97M-V at 25 °C settles it for all methods. Every method's barrier is along the path that is lowest by ωB97M-V, which needn't be its own lowest. Rates are Eyring's, with no tunnelling or recrossing. The continuum is that of pure water at 25 °C at every temperature, which is a rough stand-in for a hot or concentrated bath, and its own entropy is counted in the energy. Bringing molecules together costs a gas's entropy here, so a barrier from the separate reactants probably grows too fast with temperature, by roughly 15 kJ/mol in 100 K, and these rates give no reliable activation energy."}, "known_errors": "These calculations missed their check against measurements, in every method. On 31 measured rates of molecules in water, ωB97M-V's barriers are 13 kJ/mol (17%) off on average, which is over a hundredfold in rate. It orders 49 of 53 clearly different pairs of molecules' rates rightly, but its differences are about as far off as the measured ones are large. Against 19 etch rates of Si, Ge and their compounds, each taken as one site's barrier, it's 27 kJ/mol (30%) off, and orders only 16 of 21 clear pairs rightly, so it doesn't predict selectivities. Its 22 activation energies are 30 kJ/mol (51%) too low on average. No molecule tested an oxidation, fluoride's attack on Si, or any bond of Si or Ge but Si–O, and nothing tested HfO₂, ZrO₂, a low-k film or any III–V compound but AlN. For Si–O bonds, ωB97M-V's barriers are 13 kJ/mol (19%) too high on average for four methylsiloxanes with H₃O⁺ and OH⁻, but 30 (30%) too low against six etch rates of silica. In our own tests, three new searches in place of the one, with an earlier and less thorough way of following them up, moved 102 barriers by 4 kJ/mol (6%) on average, 13 of them by over 10, and by at most 26. Converging and vibrating the structures again in a triple-zeta basis on every atom moved 21 smaller cases' barriers by 1.2 kJ/mol (1.4%) on average, and by at most 4. The forces leave out the grid's response. Adding it, on a finer grid, moved 34 structures' free energies by 0.3 kJ/mol on average (0.4% of a typical barrier), and by at most 3.", "separate_reactants": {"about": "The zero of every level is the cluster alone at 1 mol/L, and the etchant together with its waters at 1 mol/L, each in the continuum. That leaves out the coming together of HF and H₃O⁺ from a dilute bath, whose free energy is +21 kJ/mol by ωB97M-V at 1 mol/L, from three waters round each.", "cluster": {"centre": "Si2", "centre's_charge": 1.86, "centre's_neighbours": [{"atoms": "Si2–O5", "group": "O(Si), which leaves", "length_ang": 1.664, "bond_order": 0.64, "charge": -1.04, "hydrogen_bonds_accepted": 0}, {"atoms": "Si2–O1", "group": "O", "length_ang": 1.567, "bond_order": 1.1, "charge": -1.23, "hydrogen_bonds_accepted": 0, "angle_from_the_leaving_atom": 115}, {"atoms": "Si2–O3", "group": "OH", "length_ang": 1.674, "bond_order": 0.67, "charge": -0.94, "hydrogen_bonds_accepted": 0, "angle_from_the_leaving_atom": 100}, {"atoms": "Si2–O4", "group": "OH", "length_ang": 1.671, "bond_order": 0.67, "charge": -0.94, "hydrogen_bonds_accepted": 0, "angle_from_the_leaving_atom": 106}], "highest_filled_eV": -9.71, "lowest_empty_eV": 0.782}, "etchant_with_its_waters": {"molecules": "HF + H₃O⁺ + 3 H₂O", "highest_filled_eV": -12.274, "imaginary_modes_counted_as_real_per_cm": ["30i"]}}, "mechanism": "associative: the centre takes a new group, and the bond breaks afterwards", "lowest_path_found": [{"point": "the reactants' complex", "molecules": "Si₂H₆O₄ + F⁻ + H₃O⁺ + 3 H₂O", "free_energy_at_25_C_kJ_per_mol": {"ωB97M-V": -74.8, "PBE0-D3(BJ)": -78.8, "r²SCAN-D4": -79.8, "LC-ωPBE-D3(BJ)": -74.7, "ωB97M-V in C-PCM": -106.7}, "energy_without_thermal_terms_by_ωB97M-V_kJ_per_mol": -142.2, "centre": "Si2", "centre's_charge": 1.95, "centre's_neighbours": [{"atoms": "Si2–O5", "group": "O(Si), which leaves", "length_ang": 1.621, "bond_order": 0.73, "charge": -1.02, "hydrogen_bonds_accepted": 0}, {"atoms": "Si2–O1", "group": "OH", "length_ang": 1.638, "bond_order": 0.74, "charge": -0.92, "hydrogen_bonds_accepted": 1, "angle_from_the_leaving_atom": 111}, {"atoms": "Si2–O3", "group": "OH", "length_ang": 1.62, "bond_order": 0.79, "charge": -0.94, "hydrogen_bonds_accepted": 0, "angle_from_the_leaving_atom": 109}, {"atoms": "Si2–O4", "group": "OH", "length_ang": 1.647, "bond_order": 0.71, "charge": -0.89, "hydrogen_bonds_accepted": 1, "angle_from_the_leaving_atom": 108}]}, {"point": "saddle 1", "what": "Between the two ends of its descents, Si2–F7 forms.", "unstable_mode_per_cm": "162i", "that_mode_mostly_changes": ["Si2–F7"], "free_energy_at_25_C_kJ_per_mol": {"ωB97M-V": -42.6, "PBE0-D3(BJ)": -40.4, "r²SCAN-D4": -43.9, "LC-ωPBE-D3(BJ)": -39.6, "ωB97M-V in C-PCM": -69.4}, "energy_without_thermal_terms_by_ωB97M-V_kJ_per_mol": -116.8, "centre": "Si2", "centre's_charge": 1.92, "centre's_neighbours": [{"atoms": "Si2–O5", "group": "O(Si), which leaves", "length_ang": 1.648, "bond_order": 0.67, "charge": -1.03, "hydrogen_bonds_accepted": 0}, {"atoms": "Si2–O1", "group": "OH", "length_ang": 1.661, "bond_order": 0.7, "charge": -0.88, "hydrogen_bonds_accepted": 1, "angle_from_the_leaving_atom": 100}, {"atoms": "Si2–O3", "group": "OH", "length_ang": 1.644, "bond_order": 0.75, "charge": -0.91, "hydrogen_bonds_accepted": 0, "angle_from_the_leaving_atom": 101}, {"atoms": "Si2–O4", "group": "OH", "length_ang": 1.66, "bond_order": 0.7, "charge": -0.88, "hydrogen_bonds_accepted": 1, "angle_from_the_leaving_atom": 100}, {"atoms": "Si2–F7", "group": "F", "length_ang": 2.27, "bond_order": 0.19, "charge": -0.71, "hydrogen_bonds_accepted": 1, "angle_from_the_leaving_atom": 178}]}, {"point": "intermediate 1", "what": "an adduct", "molecules": "Si₂H₆O₄F⁻ + H₃O⁺ + 3 H₂O", "free_energy_at_25_C_kJ_per_mol": {"ωB97M-V": -61.8, "PBE0-D3(BJ)": -58.1, "r²SCAN-D4": -61.7, "LC-ωPBE-D3(BJ)": -58.4, "ωB97M-V in C-PCM": -93.5}, "energy_without_thermal_terms_by_ωB97M-V_kJ_per_mol": -138.5, "centre": "Si2", "centre's_charge": 1.91, "centre's_neighbours": [{"atoms": "Si2–O5", "group": "O(Si), which leaves", "length_ang": 1.766, "bond_order": 0.51, "charge": -0.99, "hydrogen_bonds_accepted": 1}, {"atoms": "Si2–O1", "group": "OH", "length_ang": 1.689, "bond_order": 0.67, "charge": -0.88, "hydrogen_bonds_accepted": 1, "angle_from_the_leaving_atom": 91}, {"atoms": "Si2–O3", "group": "OH", "length_ang": 1.675, "bond_order": 0.7, "charge": -0.91, "hydrogen_bonds_accepted": 0, "angle_from_the_leaving_atom": 90}, {"atoms": "Si2–O4", "group": "OH", "length_ang": 1.685, "bond_order": 0.67, "charge": -0.88, "hydrogen_bonds_accepted": 1, "angle_from_the_leaving_atom": 90}, {"atoms": "Si2–F7", "group": "F", "length_ang": 1.745, "bond_order": 0.48, "charge": -0.66, "hydrogen_bonds_accepted": 0, "angle_from_the_leaving_atom": 180}]}, {"point": "saddle 2", "what": "Between the two ends of its descents, H22 moves from O9 to O5.", "unstable_mode_per_cm": "470i", "that_mode_mostly_changes": ["O9–H22", "O5–H22"], "free_energy_at_25_C_kJ_per_mol": {"ωB97M-V": -58.8, "PBE0-D3(BJ)": -53.0, "r²SCAN-D4": -57.3, "LC-ωPBE-D3(BJ)": -55.4, "ωB97M-V in C-PCM": -90.1}, "energy_without_thermal_terms_by_ωB97M-V_kJ_per_mol": -125.2, "centre": "Si2", "centre's_charge": 1.91, "centre's_neighbours": [{"atoms": "Si2–O5", "group": "OH(Si), which leaves", "length_ang": 1.894, "bond_order": 0.4, "charge": -0.91, "hydrogen_bonds_accepted": 0}, {"atoms": "Si2–O1", "group": "OH", "length_ang": 1.668, "bond_order": 0.69, "charge": -0.89, "hydrogen_bonds_accepted": 1, "angle_from_the_leaving_atom": 91}, {"atoms": "Si2–O3", "group": "OH", "length_ang": 1.668, "bond_order": 0.71, "charge": -0.92, "hydrogen_bonds_accepted": 0, "angle_from_the_leaving_atom": 89}, {"atoms": "Si2–O4", "group": "OH", "length_ang": 1.667, "bond_order": 0.7, "charge": -0.9, "hydrogen_bonds_accepted": 0, "angle_from_the_leaving_atom": 85}, {"atoms": "Si2–F7", "group": "F", "length_ang": 1.692, "bond_order": 0.51, "charge": -0.65, "hydrogen_bonds_accepted": 0, "angle_from_the_leaving_atom": 178}], "other_changing_bonds": [{"atoms": "O5–H22", "length_ang": 1.172, "bond_order": 0.45}, {"atoms": "O9–H22", "length_ang": 1.247, "bond_order": 0.38}]}, {"point": "intermediate 2", "what": "an adduct", "molecules": "Si₂H₇O₄F + 4 H₂O", "free_energy_at_25_C_kJ_per_mol": {"ωB97M-V": -59.8, "PBE0-D3(BJ)": -53.2, "r²SCAN-D4": -55.7, "LC-ωPBE-D3(BJ)": -56.1, "ωB97M-V in C-PCM": -92.5}, "energy_without_thermal_terms_by_ωB97M-V_kJ_per_mol": -132.0, "centre": "Si2", "centre's_charge": 1.93, "centre's_neighbours": [{"atoms": "Si2–O5", "group": "OH(Si), which leaves", "length_ang": 1.895, "bond_order": 0.39, "charge": -0.87, "hydrogen_bonds_accepted": 0}, {"atoms": "Si2–O1", "group": "OH", "length_ang": 1.685, "bond_order": 0.65, "charge": -0.86, "hydrogen_bonds_accepted": 2, "angle_from_the_leaving_atom": 87}, {"atoms": "Si2–O3", "group": "OH", "length_ang": 1.661, "bond_order": 0.71, "charge": -0.9, "hydrogen_bonds_accepted": 0, "angle_from_the_leaving_atom": 84}, {"atoms": "Si2–O4", "group": "OH", "length_ang": 1.658, "bond_order": 0.73, "charge": -0.91, "hydrogen_bonds_accepted": 0, "angle_from_the_leaving_atom": 90}, {"atoms": "Si2–F7", "group": "F", "length_ang": 1.689, "bond_order": 0.52, "charge": -0.64, "hydrogen_bonds_accepted": 0, "angle_from_the_leaving_atom": 178}]}, {"point": "saddle 3", "what": "Between the two ends of its descents, Si2–O5 breaks.", "unstable_mode_per_cm": "111i", "that_mode_mostly_changes": ["Si2–O5"], "free_energy_at_25_C_kJ_per_mol": {"ωB97M-V": -60.3, "PBE0-D3(BJ)": -49.5, "r²SCAN-D4": -51.6, "LC-ωPBE-D3(BJ)": -51.6, "ωB97M-V in C-PCM": -96.3}, "energy_without_thermal_terms_by_ωB97M-V_kJ_per_mol": -131.0, "note": "By ωB97M-V, with the thermal terms, it lies under a neighbouring minimum, and so is no barrier from that side.", "centre": "Si2", "centre's_charge": 1.94, "centre's_neighbours": [{"atoms": "Si2–O5", "group": "OH(Si), which leaves", "length_ang": 2.184, "bond_order": 0.23, "charge": -0.86, "hydrogen_bonds_accepted": 0}, {"atoms": "Si2–O1", "group": "OH", "length_ang": 1.647, "bond_order": 0.74, "charge": -0.91, "hydrogen_bonds_accepted": 0, "angle_from_the_leaving_atom": 84}, {"atoms": "Si2–O3", "group": "OH", "length_ang": 1.641, "bond_order": 0.74, "charge": -0.9, "hydrogen_bonds_accepted": 1, "angle_from_the_leaving_atom": 87}, {"atoms": "Si2–O4", "group": "OH", "length_ang": 1.65, "bond_order": 0.72, "charge": -0.9, "hydrogen_bonds_accepted": 0, "angle_from_the_leaving_atom": 79}, {"atoms": "Si2–F7", "group": "F", "length_ang": 1.653, "bond_order": 0.56, "charge": -0.62, "hydrogen_bonds_accepted": 0, "angle_from_the_leaving_atom": 177}]}, {"point": "the products' complex", "molecules": "SiH₃O₃F + SiH₄O + 4 H₂O", "free_energy_at_25_C_kJ_per_mol": {"ωB97M-V": -91.8, "PBE0-D3(BJ)": -92.3, "r²SCAN-D4": -89.0, "LC-ωPBE-D3(BJ)": -87.0, "ωB97M-V in C-PCM": -126.7}, "energy_without_thermal_terms_by_ωB97M-V_kJ_per_mol": -152.1, "centre": "Si2", "centre's_charge": 1.99, "centre's_neighbours": [{"atoms": "Si2–O5", "group": "OH(Si), which leaves", "length_ang": 3.661, "bond_order": 0, "charge": -0.9, "hydrogen_bonds_accepted": 1}, {"atoms": "Si2–O1", "group": "OH", "length_ang": 1.614, "bond_order": 0.8, "charge": -0.95, "hydrogen_bonds_accepted": 0}, {"atoms": "Si2–O3", "group": "OH", "length_ang": 1.621, "bond_order": 0.78, "charge": -0.94, "hydrogen_bonds_accepted": 0}, {"atoms": "Si2–O4", "group": "OH", "length_ang": 1.629, "bond_order": 0.75, "charge": -0.91, "hydrogen_bonds_accepted": 1}, {"atoms": "Si2–F7", "group": "F", "length_ang": 1.613, "bond_order": 0.61, "charge": -0.59, "hydrogen_bonds_accepted": 0}]}], "barrier": {"at_25_C_kJ_per_mol": {"ωB97M-V": 32.2, "PBE0-D3(BJ)": 38.4, "r²SCAN-D4": 36.0, "LC-ωPBE-D3(BJ)": 35.1, "ωB97M-V in C-PCM": 37.3}, "range_over_the_methods_kJ_per_mol": 6.2, "that_range_as_percent_of_ωB97M-V's_barrier": 19, "by_ωB97M-V_it_runs": "from the reactants' complex to saddle 1", "its_parts_by_ωB97M-V_kJ_per_mol": {"energy_in_a_vacuum": 46.4, "the_continuum": -21.1, "zero_point_energy": 2.3, "thermal_enthalpy": -2.7, "minus_T_times_entropy": 7.2}, "the_same_rise_by_the_structures'_B3LYP-D4_kJ_per_mol": 47.7}, "rates": [{"celsius": 25, "barrier_by_ωB97M-V_kJ_per_mol": 32.2, "log10_of_the_rate_per_second_with_1_mol_per_L_of_etchant_with_its_parts_together": {"ωB97M-V": 7.2, "PBE0-D3(BJ)": 6.1, "r²SCAN-D4": 6.5, "LC-ωPBE-D3(BJ)": 6.6, "ωB97M-V in C-PCM": 6.3}}, {"celsius": 80, "barrier_by_ωB97M-V_kJ_per_mol": 33.4, "log10_of_the_rate_per_second_with_1_mol_per_L_of_etchant_with_its_parts_together": {"ωB97M-V": 7.9, "PBE0-D3(BJ)": 7.0, "r²SCAN-D4": 7.4, "LC-ωPBE-D3(BJ)": 7.5, "ωB97M-V in C-PCM": 7.2}}], "net_reaction": {"about": "That bond's reaction with the neutral reagent, between separate molecules in the continuum with no explicit water, each at 1 mol/L but for water, which is pure. Against eight measured equilibria, ωB97M-V's net reactions are 28 kJ/mol (109%) too favourable for the four in which HF replaces a borate's OH, and 6 (47%) off on average for the rest. Against the NBS tables (Wagman et al., J. Phys. Chem. Ref. Data 11, Suppl. 2, 1982), ωB97M-V in SMD hydrates a lone HF 14 kJ/mol (43%) too weakly, and a water 4 kJ/mol (16%) too strongly, which by itself makes the side with HF too high.", "smiles": "F + [O-][Si](O)(O)O[SiH3] >> O[SiH3] + [O-][Si](O)(O)F", "free_energy_at_25_C_kJ_per_mol": {"ωB97M-V": -42.9, "PBE0-D3(BJ)": -41.9, "r²SCAN-D4": -44.6, "LC-ωPBE-D3(BJ)": -41.3, "CCSD(T)": -41.4, "ωB97M-V in C-PCM": -41.9}, "energy_without_thermal_terms_by_ωB97M-V_kJ_per_mol": -35.1}, "other_saddles_or_held_points": {"about": "These are the structures' own B3LYP-D4 energies, with no thermal terms, above the reactants' complex. None is on the paths above.", "list": [{"between": ["intermediate 1", "an adduct"], "is_a_saddle": true, "energy_kJ_per_mol": 44.8, "changing_bonds_ang": ["O–H 1.19", "O–H 1.23"]}, {"between": ["the products' complex", "intermediate 1"], "is_a_saddle": true, "energy_kJ_per_mol": 58.5, "changing_bonds_ang": ["Si–O 2.60"]}, {"between": ["the reactants' complex", "an adduct"], "is_a_saddle": true, "energy_kJ_per_mol": 59.7, "changing_bonds_ang": ["Si–F 2.12", "F–H 1.31", "O–H 1.49", "O–H 1.08", "O–H 1.04"]}]}, "starts_in_the_search": 10088, "series": ["Si(OH)₂–OSiH₃, with OH or O⁻ on the centre, in which what changes is the number of O⁻ groups on the centre", "Si(OH)₂(O⁻)–OSiH₃ with each etchant"], "structures_ang": {"the separate cluster": ["O 0.897 0.891 -1.695", "Si 0.567 0.892 -0.163", "O -0.487 2.078 0.370", "O 1.960 1.037 0.749", "O -0.204 -0.472 0.395", "Si -0.911 -1.812 -0.233", "H -0.258 2.983 0.115", "H 1.840 1.101 1.708", "H -2.080 -1.452 -1.077", "H 0.048 -2.587 -1.061", "H -1.371 -2.659 0.894"], "the reactants' complex": ["O 1.111 -0.630 0.161", "Si -0.289 -0.525 1.005", "O -1.588 -0.607 0.040", "O -0.330 0.928 1.779", "O -0.377 -1.690 2.128", "Si 0.000 -3.211 2.635", "F -1.209 0.218 -2.383", "O 0.865 -1.426 -2.354", "O 2.084 1.771 -0.818", "O -1.372 3.084 0.412", "O -0.242 2.356 -1.803", "H -1.509 -0.284 -0.902", "H 0.293 1.110 2.498", "H 1.274 -3.649 2.016", "H 0.139 -3.185 4.109", "H -1.087 -4.141 2.250", "H -0.675 1.428 -2.088", "H 0.569 -2.338 -2.498", "H -2.340 3.024 0.410", "H 1.075 -1.043 -0.752", "H 2.776 1.581 -1.470", "H 1.866 0.902 -0.405", "H -1.064 2.353 0.998", "H 0.065 -0.862 -2.510", "H 0.705 2.155 -1.482", "H -0.741 2.679 -0.974"], "saddle 1": ["O -1.072 -0.858 -0.914", "Si -0.537 -1.579 0.483", "O -0.822 -3.192 0.628", "O 0.867 -1.018 1.168", "O -1.631 -0.974 1.557", "Si -2.451 0.357 2.039", "F 0.996 -2.341 -1.007", "O 2.248 -0.358 -2.048", "O 1.480 1.609 1.475", "O 1.421 1.851 -1.084", "O -1.127 1.823 -1.403", "H -0.237 -3.711 0.054", "H 1.648 -1.331 0.683", "H -3.114 0.053 3.329", "H -1.527 1.506 2.223", "H -3.481 0.729 1.037", "H 1.795 -1.163 -1.647", "H 3.198 -0.488 -1.908", "H -0.562 -1.161 -1.683", "H 1.771 0.947 -1.458", "H 0.736 2.091 1.870", "H 1.212 0.656 1.500", "H 1.485 1.808 -0.060", "H 0.417 1.894 -1.288", "H -1.461 1.994 -2.298", "H -1.252 0.855 -1.250"], "intermediate 1": ["O -1.614 -0.711 1.698", "Si 0.061 -0.887 1.571", "O 0.771 -2.401 1.663", "O 0.987 0.503 1.345", "O -0.074 -1.067 -0.180", "Si 0.546 -2.239 -1.164", "F 0.206 -0.700 3.300", "O -1.265 0.799 -1.461", "O 0.521 2.530 -2.004", "O 2.478 1.137 -0.819", "O -2.846 1.394 0.468", "H 1.031 -2.667 2.556", "H 1.268 0.924 2.170", "H 0.242 -1.805 -2.552", "H -0.093 -3.558 -0.939", "H 2.016 -2.373 -1.028", "H -1.899 -0.634 2.621", "H -0.576 1.536 -1.694", "H -1.944 1.153 -0.783", "H -0.764 0.051 -0.958", "H 1.328 2.083 -1.624", "H 0.678 2.593 -2.959", "H 3.242 1.642 -0.502", "H 1.976 0.881 -0.002", "H -2.496 0.621 0.981", "H -3.779 1.194 0.296"], "saddle 2": ["O -0.922 1.053 -0.642", "Si -1.100 -0.493 -1.244", "O -1.558 -1.704 -0.193", "O -0.688 -0.830 -2.824", "O 0.715 -0.870 -0.858", "Si 1.903 -1.380 -1.920", "F -2.721 -0.186 -1.622", "O -2.237 1.415 1.745", "O 1.422 -0.281 1.376", "O -0.683 -0.466 2.959", "O 1.443 2.228 0.365", "H -0.826 -2.190 0.211", "H -1.416 -0.770 -3.459", "H 2.172 -0.367 -2.963", "H 1.553 -2.681 -2.530", "H 3.117 -1.545 -1.084", "H 2.190 2.441 -0.216", "H -0.508 -0.193 3.872", "H -1.848 1.331 0.841", "H -3.169 1.167 1.644", "H 0.645 -0.365 2.012", "H 1.051 -0.635 0.240", "H -1.305 0.215 2.593", "H -0.033 1.372 -0.383", "H 1.549 0.689 1.232", "H 1.254 3.047 0.850"], "intermediate 2": ["O 1.057 -0.995 0.878", "Si 0.157 -1.998 -0.133", "O 0.668 -2.275 -1.689", "O -1.343 -2.468 0.394", "O -0.590 -0.413 -0.855", "Si -0.477 0.125 -2.451", "F 0.870 -3.400 0.483", "O -0.497 0.182 2.924", "O 2.043 1.495 0.158", "O -1.692 1.165 0.690", "O -0.059 3.233 0.158", "H 1.178 -3.085 -1.830", "H -2.079 -1.889 0.151", "H -1.201 1.417 -2.444", "H -1.152 -0.817 -3.366", "H 0.930 0.347 -2.838", "H 1.724 -1.472 1.396", "H -0.953 -0.525 3.407", "H -1.182 2.009 0.543", "H 0.106 -0.283 2.303", "H 1.692 0.601 0.377", "H 2.459 1.395 -0.712", "H -1.082 0.269 -0.164", "H -1.410 0.859 1.589", "H 0.750 2.659 0.149", "H 0.082 3.863 0.880"], "saddle 3": ["O -0.992 0.803 -1.943", "Si -0.888 -0.780 -1.501", "O -1.148 -1.166 0.072", "O -0.015 -1.821 -2.437", "O 1.145 -0.252 -0.902", "Si 2.519 -1.144 -1.256", "F -2.403 -1.179 -2.028", "O 1.241 1.351 1.160", "O -2.813 0.596 1.409", "O 0.718 -1.220 2.027", "O -1.073 2.695 1.221", "H -0.411 -1.209 0.735", "H -0.530 -2.425 -2.992", "H 2.827 -1.046 -2.698", "H 2.353 -2.556 -0.850", "H 3.617 -0.532 -0.468", "H -1.756 1.982 1.311", "H 0.994 -0.279 1.963", "H 1.996 1.952 1.249", "H 0.417 1.912 1.211", "H -3.624 0.712 0.892", "H 1.213 0.411 -0.146", "H 0.286 -1.304 2.890", "H -0.187 1.330 -1.840", "H -2.296 -0.088 0.922", "H -1.189 3.259 2.001"], "the products' complex": ["O -2.409 -1.539 -0.567", "Si -1.035 -1.962 0.168", "O -0.792 -1.288 1.622", "O 0.216 -1.740 -0.852", "O 0.361 1.123 1.558", "Si 1.992 1.341 1.771", "F -1.176 -3.542 0.461", "O 2.699 -2.208 -0.024", "O -0.819 2.110 -0.599", "O 0.315 0.518 -2.435", "O -3.270 0.949 -0.277", "H -0.367 -0.389 1.653", "H -0.221 0.373 -3.230", "H 2.364 0.538 2.958", "H 2.307 2.772 2.003", "H 2.753 0.869 0.586", "H -2.447 1.478 -0.422", "H -0.402 1.600 -1.348", "H 3.194 -1.378 0.064", "H 2.716 -2.598 0.865", "H -0.076 1.559 0.769", "H 1.146 -1.911 -0.526", "H 0.280 -0.335 -1.942", "H -2.761 -0.606 -0.471", "H -0.692 3.050 -0.802", "H -3.876 1.218 -0.984"]}, "run_times": ["search by a learned potential (OrbMol-v2) plus a model of solvation (26 atoms): 636 s on 32 vCPUs (Intel Xeon).", "convergence of saddles, with the descents to their ends, by B3LYP-D4 in C-PCM water, in PySCF, 6 runs (26 atoms): 407 to 747 s each on 8 vCPUs (AMD EPYC).", "relaxation of the lowest candidates by B3LYP-D4 in C-PCM water, in PySCF, 5 runs (26 atoms): 354 to 436 s each on 8 vCPUs (AMD EPYC).", "vibrations by B3LYP-D4 in C-PCM water, in PySCF, 7 runs (26 atoms): 503 to 1,007 s each on 16 vCPUs (AMD EPYC).", "def2-TZVPD single points in PySCF, in four functionals in SMD water, and in ωB97M-V also in C-PCM and a vacuum, 17 runs (2 to 26 atoms): 11 to 1,020 s each on 4 vCPUs (AMD EPYC, Intel Xeon).", "search by a learned potential (OrbMol-v2) plus a model of solvation, 2 runs (11 to 15 atoms): 87 to 392 s each on 16 vCPUs (AMD EPYC).", "relaxation of the lowest candidates by B3LYP-D4 in C-PCM water, in PySCF, 5 runs (2 to 15 atoms): 12 to 196 s each on 4 vCPUs (AMD EPYC, Intel Xeon).", "vibrations by B3LYP-D4 in C-PCM water, in PySCF, 5 runs (2 to 15 atoms): 7 to 311 s each on 4 vCPUs (AMD EPYC).", "search by a learned potential (OrbMol-v2) plus a model of solvation, 3 runs (2 to 7 atoms): 11 to 127 s each on 4 vCPUs (AMD EPYC)."]}